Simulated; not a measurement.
{"formula": "Gd3Au3Bi4", "space_group": "I-43d", "property": "magnetic ground state among collinear orders", "method": {"name": "r²SCAN+rVV10", "program": "dft", "known_error": "On compounds whose moments are Gd's in our tests, it told rightly whether a magnet has a net moment or is an antiferromagnet in 74 of 88, and gave a net moment to 14 of the 68 antiferromagnets. Its competing phases and elements may have used any of our builds. Put on one zero, their energies agreed within 0.13 meV per atom in nine of ten, but about one magnetic run in fifty ended in another state."}, "notes": ["The moments are spins alone, and a site's is that within a sphere whose radius is about 0.4 of its atom's shortest bond.", "The values with spin–orbit coupling rest on a further run, with no atom moved and the spins started along c. All the others leave it out.", "The ground state's band edges weren't searched for again with spin–orbit coupling, so its gap with that may be too wide. The ground state's two gaps alone don't show whether spin–orbit coupling has inverted the bands.", "Without spin–orbit coupling, the gap in r²SCAN+rVV10 of a compound of Pb, Bi or Po can be far wider than the real one, as it is in PbTe and Bi₂Te₃.", "With spin–orbit coupling a gap in r²SCAN+rVV10 is usually too narrow, unless the bands are inverted, so it needn't be nearer the real one than the gap without."], "caution": "Some of these results are doubtful; see the notes after them.", "values": {"magnetic_order": "antiferromagnetic", "kind_of_order_is_decided_in_this_method": true, "net_moment_μB_per_formula_unit": 0.0, "site_moments_μB": {"Gd": [7.08, -7.08]}, "with_spin_orbit": {"sizes_of_spin_moments_μB": {"Gd": 7.06}}, "without_it_on_the_same_k_points": {"sizes_of_spin_moments_μB": {"Gd": 7.08}}, "list_of_orders": [{"order": "the ground state's order (spins opposed in half of the Gd–Gd pairs at 4.72 Å and half at 5.65 Å)", "energy_meV_per_magnetic_atom": -10.2}, {"order": "spins opposed in 2/3 of the Gd–Gd pairs at 4.72 Å and 1/3 at 5.65 Å", "energy_meV_per_magnetic_atom": -7.7}, {"order": "spins opposed in 2/3 of the Gd–Gd pairs at 4.72 Å and none at 5.65 Å", "energy_meV_per_magnetic_atom": -7.5}, {"order": "spins opposed in 2/3 of the Gd–Gd pairs at 4.72 Å and half at 5.65 Å", "energy_meV_per_magnetic_atom": -7.2}, {"order": "parallel spins", "energy_meV_per_magnetic_atom": 0}]}, "structure": {"cell": {"a": 10.1}, "sites": [["Gd", "12a", 0.375, 0, 0.25], ["Au", "12b", 0.875, 0, 0.25], ["Bi", "16c", 0.0901, 0.0901, 0.0901]], "relaxed_in": "r²SCAN+rVV10", "starting_structure": "a calculated one from the Open Quantum Materials Database"}, "ground_state": {"method": "r²SCAN+rVV10", "program": "dft", "energy_above_hull_meV_per_atom": 0}, "notes_on_the_results": {"notes": ["By their coarse meshes of k-points, the list's energies can be several meV off.", "Spins are opposed in half of the Gd–Gd pairs at 4.72 Å and in half at 5.65 Å.", "This is the lowest state found from eight collinear starts. The list's distances and energies, per Gd, are from rougher runs with fewer k-points, on the structure relaxed from parallel spins. With the full k-points, and relaxed only where that promised a gain, this state lies 10.2 meV per Gd below parallel spins. Relaxing this order promised next to no gain, so its structure is the one to which the parallel start relaxed. The list leaves out further states, from −6.3 up."]}}